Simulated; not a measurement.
{"formula": "Rb2TlTaSe4", "space_group": "I-42m", "property": "relaxed structure and formation energy", "method": {"name": "r²SCAN+rVV10", "program": "our DFT code"}, "notes": ["A learned potential took the relaxation's first steps, and DFT finished it. No distortion of lower symmetry was looked for, except any that an order of spins or orbitals brings, so the crystal may be unstable against one.", "The values with spin–orbit coupling rest on a further run, with no atom moved. All the others leave it out. In our tests on six compounds, our DFT code and VASP differed by 0.01 eV per atom on average in the coupling's effect on the formation energy.", "The hull is built from a list of measured and predicted phases of these elements, in the same method. Most of those were relaxed by a learned potential and then loosely by DFT, which in a few left the potential's cell as it was.", "In our tests the cohesive energies of 22 transition metals missed by 0.4 eV per atom on average, and a compound carries its elements' errors in proportion.", "Without spin–orbit coupling, which lowers free atoms of Tl, Pb, Bi and Po, the cohesive energy is too high.", "The formation energy is relative to bcc Rb, hcp Tl, bcc Ta and trigonal Se.", "Our list of phases has no other structure of this formula, so none was compared.", "The gap in r²SCAN+rVV10 is typically 20 to 30% too narrow, by our tests."], "structure": {"cell": {"a": 8.209, "c": 7.876}, "sites": [["Rb", "4c", 0, 0.5, 0], ["Tl", "2a", 0, 0, 0], ["Ta", "2b", 0, 0, 0.5], ["Se", "8i", 0.1653, 0.1653, 0.3156]], "relaxed_in": "r²SCAN+rVV10", "before_relaxation": {"source": "a calculated one from the Open Quantum Materials Database", "space_group": "I-42m", "cell": {"a": 8.379, "c": 7.943}, "sites": [["Rb", "4c", 0, 0.5, 0], ["Tl", "2a", 0, 0, 0], ["Ta", "2b", 0, 0, 0.5], ["Se", "8i", 0.1634, 0.1634, 0.3161]]}}, "values": {"formation_energy_eV_per_atom": -1.104, "energy_above_hull_meV_per_atom": 22, "cohesive_energy_eV_per_atom": 4.0, "band_gap_eV": 2.43, "gap_is_direct": false, "least_direct_gap_eV": 2.54, "density_g_per_cm3": 5.46, "volume_Å3_per_atom": 33.17, "magnetic_order": "none", "formation_energy_with_spin_orbit_eV_per_atom": -1.088, "band_gap_with_spin_orbit_eV": 2.4, "least_direct_gap_with_spin_orbit_eV": 2.47, "dimensions_of_bonding": 3, "is_polar": false, "nearest_neighbours_Å": {"Ta–Se": 2.41, "Tl–Se": 3.14, "Rb–Se": 3.39}, "neighbours": {"Rb": "8 Se (4 at 3.39 and 4 at 3.95 Å) and 2 Rb at 3.94 Å [RbSe₈ triangular dodecahedron]", "Tl": "4 Se at 3.14 Å [TlSe₄, with angles of 75 and 129°]", "Ta": "4 Se at 2.41 Å [TaSe₄ tetrahedron]", "Se": "1 Ta at 2.41 Å, 1 Tl at 3.14 Å and 4 Rb (2 at 3.39 and 2 at 3.95 Å)"}, "shortest_distances_of_other_pairs_Å": {"Tl–Ta": 3.94}, "lowest_mixture_of_other_formulas": [{"formula": "Rb3TaSe4", "space_group": "Pnma", "share_of_atoms": 0.667, "formation_energy_eV_per_atom": -1.35, "structure_is_by_analogy": true}, {"formula": "Tl3TaSe4", "space_group": "I-43m", "share_of_atoms": 0.333, "formation_energy_eV_per_atom": -0.677, "structure_is_from": "the Materials Project"}], "energy_above_that_mixture_meV_per_atom": 22}, "notes_on_the_results": {"notes": ["Through its 4 Se, Tl shares edges with 2 Ta. Through its 4 Se, Ta shares edges with 2 Tl. That count leaves out Rb.", "No moments survive from a start with parallel spins.", "The band gap is indirect, from the zone-boundary point k = (0.5, 0, 0.5) to the zone-boundary point k = (1, 0, 0). The least direct gap lies at the zone-boundary point k = (1, 0, 0). Here k is in the reciprocal axes of the conventional cell."], "on_the_method": {"known_error": "On compounds with a large volume per atom in our tests, it missed measured formation enthalpies by 0.06 eV per atom and volumes by 1.7% on average. Its competing phases and elements may have used any of our builds. Put on one zero, their energies agreed within 0.13 meV per atom in nine of ten, but about one magnetic run in fifty ended in another state."}}, "run_times": {"relaxation_and_ground_state": ["The learned potential PET-MAD, first guess at the structure, which DFT may not use (8 atoms): 10 s on 4 vCPUs (AMD EPYC).", "Our DFT code, r²SCAN+rVV10 single point, 2 runs (8 atoms): 8 s (3×3×3 k-mesh) and 12 s (32 k-points, spin-polarised) on 4 vCPUs (Intel Xeon).", "Our DFT code, r²SCAN+rVV10 relaxation (8 atoms, 32 k-points, 6 steps): 14 s on 4 vCPUs (Intel Xeon).", "Our DFT code, r²SCAN+rVV10 relaxation (8 atoms, 192 k-points, 2 steps): 10 s on 16 vCPUs (Intel Xeon).", "Our DFT code, r²SCAN+rVV10 single point with band energies, 2 runs (8 atoms, 32 k-points): 11 s (bands at 23 k-points) and 13 s (bands at 37 k-points) on 4 vCPUs (Intel Xeon).", "Our DFT code, r²SCAN+rVV10+SOC single point with band energies (8 atoms, 3×3×3 k-mesh, bands at 8 k-points): 10 s on 16 vCPUs (Intel Xeon).", "Together these used 9.9 vCPU-minutes."]}}